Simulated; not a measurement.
{"formula": "HgCd3Te4", "space_group": "P-43m", "property": "core-level binding energy in X-ray photoemission", "of": {"line": "Te 3d5/2"}, "method": {"name": "HSE06 without the valence electrons' spin–orbit coupling, with a core electron taken out of one atom in a supercell of 32 atoms, and the valence electrons relaxed (ΔSCF)", "program": "dft", "known_error": "In our tests without moments, this calculation in HSE06 put 15 measured lines of elements past Ti too low by 0.4 to 2.8 eV, so only differences between one element's crystals should be set against measurements."}, "notes": ["The hole leaves the supercell charged. The DFT code adds 0.23 eV for its periodic images, with the electrons' permittivity of 8.8 that it gives in r²SCAN.", "Counted from the valence band's top, an energy tells as much of that top as of the atom's charge, and a spectrum that is counted from the Fermi level would lie higher.", "If the valence band's top is mainly of the p states of Te, spin–orbit coupling would raise it, and the energy with it, by tenths of an eV.", "The energies are the calculation's own, with no measured line to set their scale. In the supercell, the DFT code's search for a lower state of the electrons was off. Satellites, vibrations and surfaces are left out.", "The remaining notes are on the crystal's structure and ground state.", "The ground state's two gaps alone don't show whether spin–orbit coupling has inverted the bands.", "Without spin–orbit coupling, a narrow gap in r²SCAN+rVV10 of a compound of Sb, Te, Hg or Tl can be too wide as well as too narrow.", "With spin–orbit coupling a gap in r²SCAN+rVV10 is usually too narrow, unless the bands are inverted, so it needn't be nearer the real one than the gap without."], "values": {"binding_energy_from_the_valence_band_top_eV": 568.91, "counted_from": "the valence band's top"}, "structure": {"cell": {"a": 6.519}, "sites": [["Hg", "1a", 0, 0, 0], ["Cd", "3c", 0, 0.5, 0.5], ["Te", "4e", 0.2506, 0.2506, 0.2506]], "relaxed_in": "r²SCAN+rVV10", "starting_structure": "an ordered model of a disordered alloy, made by putting other elements into a structure from the Materials Project or the Crystallography Open Database and relaxing it with the learned potential PET-OMat"}, "ground_state": {"method": "r²SCAN+rVV10", "program": "dft", "energy_above_hull_meV_per_atom": 4, "magnetic_order": "none"}, "notes_on_the_results": {"notes": ["The same calculation in plain r²SCAN gives 571.83 eV. Part of that difference is the core's own, and alike in all of the element's crystals."]}, "run_times": {"this_property": ["HSE06 single point (8 atoms, 32 k-points): 16 s on 16 vCPUs (AMD EPYC).", "r²SCAN DFPT permittivity and Born charges with their ground state (8 atoms, 128 k-points, 128-point k-mesh for the density and further k-points of its own for the field's response): 41 s on 16 vCPUs (AMD EPYC).", "pydefect, image-charge correction: 2 s on 4 vCPUs (AMD EPYC).", "HSE06 ΔSCF core-level binding energy from a ground state and a spin-polarised core-hole run (32 atoms, 2×2×2 k-mesh): 13 min on 32 vCPUs (AMD EPYC).", "r²SCAN+rVV10 single point (8 atoms, 32 k-points): 7 s on 4 vCPUs (AMD EPYC).", "r²SCAN single point (8 atoms, 32 k-points): 8 s on 4 vCPUs (AMD EPYC).", "r²SCAN ΔSCF core-level binding energy from a ground state and a spin-polarised core-hole run (32 atoms, 2×2×2 k-mesh): 36 s on 16 vCPUs (AMD EPYC).", "Together these used 7.3 vCPU-hours."]}}